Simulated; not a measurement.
{"formula": "Na5ReN4", "space_group": "Pmmn", "property": "band gap", "method": {"name": "HSE06, without phonons or spin–orbit coupling, but for the values that name the coupling", "program": "dft", "known_error": "In our tests on 150 semiconductors to which it gave 1 to 4 eV, HSE06 missed the measured gap by 0.3 eV on average, and was up to about 1 eV too narrow in ionic ones."}, "notes": ["The change that spin–orbit coupling makes to the gap is from HSE06 made self-consistent with it."], "values": {"band_gap_eV": 3.14, "gap_type": "direct", "valence_top_at": "Γ", "conduction_bottom_at": "Γ", "least_direct_gap_eV": 3.14, "band_gap_with_spin_orbit_eV": 3.14, "least_direct_gap_with_spin_orbit_eV": 3.14}, "structure": {"origin_choice": 2, "cell": {"a": 7.268, "b": 7.553, "c": 5.604}, "sites": [["Na", "2a", 0.25, 0.25, 0.1757], ["Na", "8g", 0.0147, 0.56, 0.2607], ["Re", "2b", 0.25, 0.75, 0.7839], ["N", "4e", 0.25, 0.548, 0.9652], ["N", "4f", 0.5411, 0.25, 0.3978]], "relaxed_in": "r²SCAN", "starting_structure": "a calculated one from the Alexandria database"}, "ground_state": {"method": "r²SCAN", "program": "dft", "energy_above_hull_meV_per_atom": 0, "band_gap_eV": 2.47, "band_gap_with_spin_orbit_eV": 2.47, "magnetic_order": "none"}, "run_times": {"this_property": ["HSE06 single point with band energies (20 atoms, 36 k-points, bands at 7 k-points): 37 s on 16 vCPUs (Intel Xeon).", "HSE06 single point (20 atoms, 3×3×3 k-mesh): 27 s on 16 vCPUs (Intel Xeon).", "HSE06+SOC single point (20 atoms, 3×3×3 k-mesh): 2.5 min on 16 vCPUs (Intel Xeon).", "Together these used 57 vCPU-minutes."]}}